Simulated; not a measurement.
{"formula": "K3BiO4", "space_group": "P-1", "property": "orbital make-up of the electronic states", "method": {"name": "r²SCAN, with Löwdin's projections of the states", "program": "our DFT code", "known_error": "In our tests on 61 crystals, our DFT code and VASP agreed within 0.05 eV on a centre and 1 point on a share nine times in ten, but another choice of orbitals often changes a share by 10 to 60% of itself, and typically moves a centre by 0.1 eV, or by 0.3 for an early metal's d and 0.7 for a metal's p."}, "notes": ["Our DFT code projects the states on free atoms' orbitals, made orthogonal by Löwdin's method, and our own script averages over energy, so counts and shares are approximate.", "A shell's centre is the mean energy of the middle 80% of its filled states, over all its element's atoms, and its marks are the means around their 10% and 90% points. Its count includes its share of the bonds, so a formally empty shell has one too.", "What a shell has below the lowest energy that is counted, as in the 2s bands of N, O and F, is left out, so its count can be short.", "Energies are from the valence-band top, and states are counted down to −12 eV, or −17 for K 3p and Bi 6s. A shell may have gaps between its marks, so its centre is a mean and needn't be a level. Weight in a distant band can pull a mark far out, and the centre too.", "The shares of the highest filled and the lowest empty state are means over any states that are degenerate with them. Those within 0.3 eV can differ, since a flatter band nearby can outweigh that state.", "The rest of the states lies in shells that aren't named, such as most elements' outer s, or in no orbital, as between the atoms. At the lowest empty state it is so large that the named shells are a poor description. Most metals' empty p shells aren't projected on, so their neighbours' counts and shares take in part of that weight.", "These states are calculated without spin–orbit coupling, which would split Bi 6p.", "The remaining notes are on the crystal's structure and ground state.", "The gap in r²SCAN is typically 20 to 30% too narrow, by our tests."], "values": {"filled_shells": {"K 3p": {"electrons_per_atom": 6.0, "centre_eV": -11.89, "lower_mark_eV": -12.1, "upper_mark_eV": -11.6}, "Bi 6s": {"electrons_per_atom": 1.0, "centre_eV": -8.01, "lower_mark_eV": -8.7, "upper_mark_eV": -7.5}, "Bi 6p": {"electrons_per_atom": 1.2, "centre_eV": -3.02, "lower_mark_eV": -3.6, "upper_mark_eV": -2.0}, "O 2p": {"electrons_per_atom": 5.1, "centre_eV": -1.17, "lower_mark_eV": -3.6, "upper_mark_eV": -0.2}}, "shares_within_0.3_eV_of_the_valence_band_top_percent": {"O 2p": 97, "the rest": 3}, "shares_within_0.3_eV_of_the_conduction_band_bottom_percent": {"O 2p": 49, "Bi 6s": 15, "Bi 6p": 1, "the rest": 35}, "shares_of_the_highest_filled_state_percent": {"O 2p": 98, "the rest": 2}, "shares_of_the_lowest_empty_state_percent": {"O 2p": 44, "Bi 6s": 13, "Bi 6p": 1, "the rest": 42}}, "structure": {"cell": {"a": 6.45, "b": 6.606, "c": 7.671, "alpha": 101.11, "beta": 97.25, "gamma": 105.76}, "sites": [["K", "2i", 0.1455, 0.2719, 0.4658], ["K", "2i", 0.1693, 0.2776, 0.9803], ["K", "2i", 0.3361, 0.7314, 0.8334], ["Bi", "2i", 0.3465, 0.8013, 0.3143], ["O", "2i", 0.0559, 0.5602, 0.2711], ["O", "2i", 0.2643, 0.9769, 0.144], ["O", "2i", 0.3167, 0.9459, 0.5735], ["O", "2i", 0.4798, 0.3969, 0.7713]], "relaxed_in": "r²SCAN", "starting_structure": "a measured one from the Crystallography Open Database"}, "ground_state": {"method": "r²SCAN", "program": "our DFT code", "energy_above_hull_meV_per_atom": 0, "magnetic_order": "none"}, "notes_on_the_results": {"notes": ["The highest energy at which K 3p holds most of the states is −11.55 eV, and the next band begins 3.10 eV above that."]}, "run_times": {"this_property": ["Our DFT code, r²SCAN single point with density of states (16 atoms, 4×4×4 k-mesh, 648-point k-mesh for the density of states): 41 s on 16 vCPUs (AMD EPYC)."]}}